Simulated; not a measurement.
{"formula": "Sr2PbHfO6", "space_group": "P2_1/c", "property": "relaxed structure and formation energy", "method": {"name": "r²SCAN", "program": "dft", "known_error": "On oxides and halides in our tests, it missed measured formation enthalpies by 0.07 eV per atom and volumes by 1% on average. Its competing phases and elements may have used any of our builds. Put on one zero, their energies agreed within 0.13 meV per atom in nine of ten, but about one magnetic run in fifty ended in another state."}, "notes": ["A learned potential took the relaxation's first steps, and DFT finished it. No distortion of lower symmetry was looked for, except any that an order of spins or orbitals brings, so the crystal may be unstable against one.", "The values with spin–orbit coupling rest on a further run, with no atom moved. All the others leave it out. In our tests on four compounds of Pb, formation energies lay 0.12 eV per atom below measured enthalpies on average without the coupling, and 0.03 below with it.", "The hull is built from a list of measured and predicted phases of these elements, in the same method. Most of those were relaxed by a learned potential and then loosely by DFT, which in a few left the potential's cell as it was.", "In our tests the cohesive energies of 22 transition metals missed by 0.4 eV per atom on average, and a compound carries its elements' errors in proportion.", "Without spin–orbit coupling, which lowers free atoms of Tl, Pb, Bi and Po, the cohesive energy is too high.", "A label such as O1 counts that element's sites, in the structure's order.", "The formation energy is relative to fcc Sr (ferromagnetic in r²SCAN, unlike the real metal; the moments lower that metal by about 8 meV per Sr atom), fcc Pb, hcp Hf and O₂ molecules.", "Our list of phases has no other structure of this formula, so none was compared.", "The gap in r²SCAN is typically 20 to 30% too narrow, by our tests."], "structure": {"cell": {"a": 5.815, "b": 5.889, "c": 10.097, "beta": 125.15}, "sites": [["Sr", "4e", 0.2581, 0.0376, 0.7495], ["Pb", "2a", 0, 0, 0], ["Hf", "2d", 0.5, 0, 0.5], ["O", "4e", 0.1743, 0.0238, 0.2557], ["O", "4e", 0.257, 0.7049, 0.0418], ["O", "4e", 0.3404, 0.2163, 0.0442]], "relaxed_in": "r²SCAN", "before_relaxation": {"source": "a calculated one from the Alexandria database", "space_group": "P2_1/c", "cell": {"a": 5.862, "b": 5.946, "c": 10.187, "beta": 125.1}, "sites": [["Sr", "4e", 0.2585, 0.0389, 0.7494], ["Pb", "2a", 0, 0, 0], ["Hf", "2d", 0.5, 0, 0.5], ["O", "4e", 0.1738, 0.0257, 0.2571], ["O", "4e", 0.2581, 0.7031, 0.0425], ["O", "4e", 0.344, 0.2171, 0.0457]]}}, "values": {"formation_energy_eV_per_atom": -2.787, "energy_above_hull_meV_per_atom": 6, "cohesive_energy_eV_per_atom": 5.77, "band_gap_eV": 2.88, "gap_is_direct": false, "least_direct_gap_eV": 3.12, "density_g_per_cm3": 7.72, "volume_Å3_per_atom": 14.14, "magnetic_order": "none", "formation_energy_with_spin_orbit_eV_per_atom": -2.761, "band_gap_with_spin_orbit_eV": 2.87, "least_direct_gap_with_spin_orbit_eV": 3.14, "dimensions_of_bonding": 3, "is_polar": false, "nearest_neighbours_Å": {"Hf–O": 2.08, "Pb–O": 2.17, "Sr–O": 2.51}, "neighbours": {"Sr": "8 O at 2.51 to 2.92 Å [2 more O at 3.35 Å]", "Pb": "6 O at 2.17 Å [PbO₆ octahedron]", "Hf": "6 O at 2.08 Å [HfO₆ octahedron]", "O1": "1 Hf at 2.08 Å, 1 Pb at 2.17 Å (Hf–O–Pb 153°) and 2 Sr at 2.51 and 2.64 Å", "O2": "1 Hf at 2.08 Å, 1 Pb at 2.17 Å (Hf–O–Pb 154°) and 3 Sr (1 at 2.53, 1 at 2.80 and 1 at 2.91 Å)", "O3": "1 Hf at 2.08 Å, 1 Pb at 2.17 Å (Hf–O–Pb 153°) and 3 Sr (1 at 2.53, 1 at 2.79 and 1 at 2.92 Å)"}, "shortest_distances_of_other_pairs_Å": {"Sr–Pb": 3.42, "Sr–Hf": 3.42}, "lowest_mixture_of_other_formulas": [{"formula": "SrHfO3", "space_group": "Pnma", "share_of_atoms": 0.5, "formation_energy_eV_per_atom": -3.652, "structure_is_from": "the Materials Project"}, {"formula": "SrPbO3", "space_group": "Pnma", "share_of_atoms": 0.5, "formation_energy_eV_per_atom": -1.933, "structure_is_from": "the Materials Project"}], "energy_above_that_mixture_meV_per_atom": 6}, "notes_on_the_results": {"notes": ["Through its 8 O, Sr shares faces with 1 Pb and 1 Hf, edges with 4 Sr, 2 Pb and 2 Hf, and corners with 6 Sr, 1 Pb and 1 Hf. Through its 6 O, Pb shares faces with 2 Sr, edges with 4 Sr, and corners with 2 Sr and 6 Hf. Through its 6 O, Hf shares faces with 2 Sr, edges with 4 Sr, and corners with 2 Sr and 6 Pb.", "No moments survive from a start with parallel spins.", "The band gap is indirect, from the zone-boundary point k = (0.5, 0, 0) to Γ. The least direct gap lies at the zone-boundary point k = (0.5, 0.5, −0.5). Here k is in the reciprocal axes of the conventional cell."]}, "run_times": {"relaxation_and_ground_state": ["The learned potential PET-MAD, first guess at the structure, which DFT may not use (20 atoms): 13 s on 4 vCPUs (AMD EPYC).", "r²SCAN single point, 2 runs (20 atoms): 9 s (24 k-points) and 12 s (36 k-points, spin-polarised) on 4 vCPUs (AMD EPYC).", "r²SCAN single point (20 atoms, 150 k-points): 17 s on 16 vCPUs (Intel Xeon).", "r²SCAN relaxation (20 atoms, 36 k-points, 4 steps): 12 s on 16 vCPUs (Intel Xeon).", "r²SCAN single point with band energies, 2 runs (20 atoms, 36 k-points): 14 s (bands at 45 k-points) and 15 s (bands at 96 k-points) on 16 vCPUs (Intel Xeon).", "r²SCAN+SOC single point with band energies (20 atoms, 24 k-points, bands at 13 k-points): 17 s on 16 vCPUs (Intel Xeon).", "Together these used 22 vCPU-minutes."]}}